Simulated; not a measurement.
{"formula": "Co2Ni", "space_group": "I4/mmm", "property": "band gap", "method": {"name": "HSE06, without phonons or spin–orbit coupling", "program": "dft", "known_error": "In our tests HSE06 closed several narrow gaps, of up to 0.3 eV, and an optical one of 0.75 eV. A zero can also be false where the real crystal has a lower symmetry."}, "notes": ["The remaining notes are on the crystal's structure and ground state.", "r²SCAN puts the magnetic metals Cr, Fe and Co too low in energy beside many of their compounds, so one that has been made can seem unstable, most of all where that element is among its competing phases.", "r²SCAN can give a metal moments that are too large, or that the real one lacks, and can choose the wrong order."], "values": {"band_gap_eV": 0.0}, "structure": {"cell": {"a": 2.472, "c": 10.506}, "sites": [["Co", "4e", 0, 0, 0.3322], ["Ni", "2a", 0, 0, 0]], "relaxed_in": "r²SCAN", "starting_structure": "a calculated one from the Alexandria database"}, "ground_state": {"method": "r²SCAN", "program": "dft", "energy_above_hull_meV_per_atom": 30, "band_gap_eV": 0.0, "magnetic_order": "ferromagnetic"}, "notes_on_the_results": {"notes": ["Neither spin has a gap at the Fermi level in HSE06.", "The remaining notes are on the crystal's structure and ground state.", "Another structure of this formula, one from Alexandria in space group Cmcm, lies 15 meV per atom below the crystal."]}, "run_times": {"this_property": ["HSE06 single point with band energies (3 atoms, 512 k-points, bands at 5 k-points, spin-polarised): 18 s on 16 vCPUs (Intel Xeon).", "HSE06 single point (3 atoms, 512 k-points, spin-polarised): 7 s on 16 vCPUs (AMD EPYC).", "Together these used 6.7 vCPU-minutes."]}}